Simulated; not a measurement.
{"formula": "Mg4IrAu2", "space_group": "R-3m", "property": "Mössbauer parameters", "of": {"nucleus": "197Au"}, "method": {"name": "r²SCAN", "program": "dft", "known_error": "Those of linear gold(I) were 11 to 38% too small, and those of square-planar gold(III) up to 1.9 mm/s off, most of all where the measured one is near zero."}, "notes": ["Spin–orbit coupling is left out, which can move the gradients at and beside Ir and Au. In our tests it moved some heavy elements' by next to nothing, and Bi's in Bi₂Se₃ by over half.", "The line was fitted to shifts from −1.47 to +2.45 mm/s, so one outside that range may be further off."], "values": {"sites": {"Au": {"isomer_shift_mm_per_s": null, "quadrupole_splitting_mm_per_s": -0.57, "Vzz_1e21_V_per_m2": -5.42, "asymmetry": 0, "Vzz_axis": "along c (towards a neighbouring Mg)"}}}, "structure": {"cell": {"a": 4.486, "c": 21.939}, "sites": [["Mg", "6c", 0, 0, 0.126], ["Mg", "6c", 0, 0, 0.3756], ["Ir", "3a", 0, 0, 0], ["Au", "6c", 0, 0, 0.2514]], "relaxed_in": "r²SCAN", "starting_structure": "a calculated one from the Alexandria database"}, "ground_state": {"method": "r²SCAN", "program": "dft", "energy_above_hull_meV_per_atom": 16, "magnetic_order": "none"}, "notes_on_the_results": {"notes": ["The parameters are for atoms at rest. Velocities are for the γ ray of 77.3 keV. The splitting has the sign of eQVzz, for the ground level's tabulated quadrupole moment Q of +547 mb (Stone, IAEA, INDC(NDS)-0833, 2021).", "At Au the isomer shift comes out as +5.03 mm/s.", "By Löwdin's projections in the DFT code, Au's d orbitals hold 9.83 electrons, and dxy + dx²−y² − (dxz + dyz)/2 − dz² is 0.00, with z along the axis of Vzz. These counts move charge from anions to cations, so they compare only between sites with like neighbours, and to about 0.03 electron. A positive imbalance makes Vzz more positive, but uneven p orbitals, which aren't counted, often outweigh it.", "The isomer shift is against a source in Pt, from the density at the nucleus by a straight line that is fitted to the measured shifts of 12 sites. It misses those by nearly a fifth of their range, so the shift isn't given as a value."]}, "run_times": {"this_property": ["r²SCAN single point with electric field gradients (7 atoms, 2,916 k-points): 2.0 min on 4 vCPUs (Intel Xeon).", "r²SCAN single point with electric field gradients on a coarser k-mesh as a check (7 atoms, 1,372 k-points): 43 s on 4 vCPUs (Intel Xeon).", "r²SCAN single point (7 atoms, 864 k-points): 16 s on 4 vCPUs (AMD EPYC).", "Together these used 12 vCPU-minutes."]}}